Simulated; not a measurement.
{"formula": "CrMn3", "space_group": "P4/mmm", "property": "magnetocrystalline anisotropy and orbital moments", "method": {"name": "r²SCAN with spin–orbit coupling, in the projected form, by second variation, summed by tetrahedra, without the spins' canting", "program": "dft", "known_error": "On 20 ferromagnetic metals in our tests, given their measured structures and orders, it had the measured easy direction for 16 and the anisotropy constant within a factor of two for 10, but another order can reverse its sign. r²SCAN has no unique form for spins that can tilt. On 60 random magnets with small cells, in the DFT code but with smearing, older PAW data and coarser k-meshes, the spin–orbit part in its multicollinear form, which we trust less, differed from the projected form's by a median of 21%, and had the other sign for 6."}, "notes": ["The anisotropy is for 0 K, and includes the dipolar energy. We haven't tested the orbital moments against measurements.", "The remaining notes are on the crystal's structure and ground state.", "r²SCAN puts the magnetic metals Cr, Fe and Co too low in energy beside many of their compounds, so one that has been made can seem unstable, most of all where that element is among its competing phases.", "r²SCAN can give a metal moments that are too large, or that the real one lacks, and can choose the wrong order.", "r²SCAN's large moments on Mn made several metals' volumes over 5% too large in our tests."], "structure": {"cell": {"a": 4.407, "c": 3.006}, "sites": [["Cr", "1a", 0, 0, 0], ["Mn", "1c", 0.5, 0.5, 0], ["Mn", "2e", 0, 0.5, 0.5]], "relaxed_in": "r²SCAN", "starting_structure": "a calculated one from the Alexandria database"}, "values": {"anisotropy_constant_MJ_per_m3": -0.13, "anisotropy_energy_meV_per_magnetic_atom": -0.012, "easy_plane_at_right_angles_to": "c", "direction_is_clear_of_the_k_point_error": true, "spin_magnetisation_T": 0.1, "orbital_moments_μB": {"spins along c": {"Cr": -0.016, "Mn1": 0.007, "Mn2": 0.007}, "spins along a": {"Cr": -0.017, "Mn1": 0.007, "Mn2": 0.007}}}, "ground_state": {"method": "r²SCAN", "program": "dft", "energy_above_hull_meV_per_atom": 17, "magnetic_order": "ferrimagnetic"}, "notes_on_the_results": {"notes": ["In the calculated order, spins are opposed in all of the Cr–Mn2 pairs at 2.67 Å and in all of the Mn1–Mn2 pairs at 2.67 Å. An element's sites are numbered as they come in the structure. The real crystal's pattern can be another.", "Spin–orbit coupling is added to the collinear state by second variation. In r²SCAN the spin moments within atomic spheres are Cr −3.16, Mn1 −3.73, Mn2 3.78 μB. The magnetic atoms are taken to be those of Cr, Mn1 and Mn2.", "The spins lie in the plane at right angles to c. Along c they cost 0.0117 meV per magnetic atom more, so K = −0.128 MJ/m³, to within about 0.027 from the k-points and how they are summed.", "In meV per magnetic atom, the energy along a less that along c is made of −0.0275 from spin–orbit coupling in second variation with smearing, −0.0007 from removing the smearing and +0.0165 from the dipolar fields between the atoms (without a sample's shape). Half the change in each element's spin–orbit energy is Cr −0.0125, Mn −0.0152. That splits what two elements cause together equally between them, and would add up to the first part if second order were exact.", "Orbital moments are means over a site's atoms, projected on orthogonalised (Löwdin) atomic orbitals, in second variation, and positive where parallel to the atom's spin.", "The anisotropy field 2|K|/M would be 3.15 T, but no field, magnetic hardness or energy product is given as a value where μ₀M is under 0.2 T.", "The dipolar part is summed over the spin density of the run without spin–orbit coupling. It leaves out each atom's field on itself, taking an atom to be all the points that lie nearest to it. With touching spheres as the atoms, it would be +0.0164 meV per magnetic atom, in place of +0.0165.", "In its projected form, r²SCAN sees the spin density only along the direction that is being tested, so a tilt of the spins away from that direction has no exchange field. Symmetry lets the spins cant when they lie along some of these directions. The projected form leaves out the energy of that canting, which can exceed the whole anisotropy, and reverse its sign.", "The finest k-mesh has 5,488 points. The directions' energies are summed on it by tetrahedra, which have no smearing but converge more slowly with the k-mesh. The density, the spin and orbital moments and the elements' shares have a Gaussian smearing of 0.1 eV. The PAW data and the cutoff, of 528 eV, are the defaults of the DFT code."]}, "run_times": {"this_property": ["r²SCAN single point (4 atoms, 686 k-points, spin-polarised): 7 s on 4 vCPUs (Intel Xeon).", "NumPy and SciPy, dipolar sum over the spin density: 1 s on 4 vCPUs (Intel Xeon).", "r²SCAN single point with force-theorem magnetic anisotropy, continued from the converged state (4 atoms, 686 k-points, 5,488-point k-mesh for the non-self-consistent bands, spin-polarised): 50 s on 4 vCPUs (Intel Xeon).", "Together these used 3.9 vCPU-minutes."]}}